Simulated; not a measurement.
{"material": "Fm-3m Ag(100) on I4/mmm MoSi₂(001)", "family": "joints between two conductors", "design": {"substrate": "MoSi2", "film": "Ag", "fit": 1}, "method": "One abrupt interface between two stoichiometric slabs in vacuum, at 0 K, with the film strained to the substrate. Indices are on the axes of each space group's standard setting. Each crystal was relaxed beforehand in r²SCAN+rVV10 in VASP. The learned potential PET-MAD ranked its faces and endings, and with D3 chose the arrangement, and but for magnetic metals and some other magnets set the film's thinning and inner displacements and each slab's far face, which DFT holds as they are. r²SCAN+rVV10 in our DFT code (PAW, 480 eV, dipole correction) relaxed up to 6 Å on each side of the interface, and the same atoms of each slab alone, for up to three pairs of endings. The values are those of the pair with the highest work of separation less the cost of its two cuts, which is the potential's less what the bare slabs gain in DFT.", "check_against_measurements": {"summary": "The works were compared with published values for 30 pairs. The 6 pairs of solid elements, whose values rest on estimated surface energies, were 0.27 J/m² off (root mean square), but the 24 of a metal on a carbide, nitride or boride, mostly measured as liquid drops and then raised by 28% (the median by which the solid metals' calculated surface energies exceed their liquids' measured surface tensions), were 1.3 J/m² too high on average, and their differences hardly beat predicting none (1.15 against 1.26 J/m²). The work functions of 41 faces, nearly all of elements, were 0.31 eV off, and 0.11 eV too low on average. Works between other compounds, and the distance, are unchecked. About a fifth of the library was added after this comparison: most of its magnets, ordered alloys and semimetals, every crystal of over 24 atoms, and those with Pr, Nd or a noble gas.", "properties": {"work of separation": {"bar": "missed, with an error in a change of 1.18 J/m², against a bar of 0.45 and 1.44 for predicting no change", "least_change_taken_as_resolved": "1.45 J/m²"}, "contact potential": {"bar": "missed, with an error in a change of 0.41 eV, against a bar of 0.30 and 0.82 for predicting no change", "least_change_taken_as_resolved": "0.45 eV"}}}, "warnings": ["Nothing tests how far the two crystals would react in time, or whether this interface could be grown. Other faces, endings or oxygen contents can give very different values."], "substrate": {"formula": "MoSi2", "space_group": "I4/mmm", "lattice_lengths_A": [3.198, 3.198, 7.817], "face": "(001)", "cells_in_the_ending": 1, "outer_planes_before_relaxing": "Si, Mo at 1.3 Å, Si at 2.6 Å", "on_the_relaxed_bare_face": "each element's outermost atom lies at a depth of 0.0 Å for Si and 1.2 Å for Mo", "bare_work_function_eV": 4.59}, "film": {"formula": "Ag", "space_group": "Fm-3m", "lattice_lengths_A": [4.083, 4.083, 4.083], "face": "(100)", "cells_in_the_ending": 1, "outer_planes_before_relaxing": "Ag, Ag at 2.0 Å", "note": "The lattice lengths are the unstrained crystal's, and the bare levels the strained film's.", "bare_work_function_eV": 4.36}, "fit": "5 cells of Ag(100) on 4 of MoSi₂(001), with [031] along [100], in 40.9 Å² and 66 atoms; the film is strained by −0.9% and −0.9% in the plane and +1.2% along its normal", "values": {"work_of_separation_J_per_m2": 2.17, "shortest_distance_across_A": 2.43, "contact_potential_eV": -0.24}, "standard_errors": {}, "definitions": {"work_of_separation_J_per_m2": "The energy to part the interface into two relaxed slabs, with the film still strained.", "shortest_distance_across_A": "The shortest distance between an atom of the substrate and one of the film.", "contact_potential_eV": "The film's work function less the substrate's, on the bare faces that join."}, "search": ["the learned potential PET-MAD, with D3's dispersion, relaxed 32 placings, and has a work of separation of 2.25 J/m² for this one", "MoSi₂ ends, before relaxing and in one cell of its face, in Si, Mo at 1.3 Å, Si at 2.6 Å"], "other_endings": [], "bonding": "shortest distance across 2.43 Å (Ag–Si, the film's atom first); contacts within 1.17 times their covalent radii and 0.7 Å of both atoms' shortest: Ag–Si 19.6 per nm² at 2.43–2.92 Å, Ag–Mo 2.4 per nm² at 3.25 Å", "structure": {"cell_A": [[6.396, 0.0, 0.0], [0.0, 6.396, 0.0], [0.0, 0.0, 35.84]], "symbols": "Si Mo Si Si Mo Si Si Mo Si Si Mo Si Si Mo Si Si Mo Si Si Mo Si Si Mo Si Si Mo Si Si Mo Si Si Mo Si Si Mo Si Ag Ag Ag Ag Ag Ag Ag Ag Ag Ag Ag Ag Ag Ag Ag Ag Ag Ag Ag Ag Ag Ag Ag Ag Ag Ag Ag Ag Ag Ag", "substrate_atoms": 36, "positions_from_the_learned_potential_A": [[1.6, 1.6, 6.65], [6.4, 6.39, 7.89], [1.6, 1.6, 9.14], [3.2, 3.2, 10.45], [1.6, 1.6, 11.72], [6.4, 0.0, 13.0], [1.6, 1.61, 14.28], [6.39, 0.01, 15.56], [1.59, 1.53, 16.79], [1.6, 4.79, 6.65], [6.4, 3.2, 7.89], [1.6, 4.8, 9.14], [3.2, 0.0, 10.45], [1.6, 4.8, 11.72], [6.39, 3.2, 13.01], [1.59, 4.79, 14.28], [6.39, 3.21, 15.59], [1.65, 4.85, 16.79], [4.8, 1.6, 6.65], [3.2, 6.39, 7.89], [4.8, 1.6, 9.14], [6.4, 3.2, 10.45], [4.8, 1.6, 11.72], [3.2, 0.0, 13.0], [4.81, 1.61, 14.29], [3.21, 6.39, 15.55], [4.76, 1.54, 16.83], [4.8, 4.79, 6.65], [3.2, 3.2, 7.89], [4.8, 4.8, 9.14], [6.4, 0.0, 10.45], [4.8, 4.8, 11.72], [3.2, 3.2, 13.0], [4.8, 4.79, 14.28], [3.2, 3.18, 15.58], [4.8, 4.87, 16.81], [0.36, 2.73, 29.19], [1.0, 4.64, 27.16], [0.37, 2.73, 25.08], [1.0, 4.65, 23.01], [0.33, 2.7, 21.01], [0.93, 4.6, 19.08], [1.64, 0.17, 29.19], [2.28, 2.09, 27.16], [1.65, 0.17, 25.08], [2.29, 2.09, 23.01], [1.65, 0.18, 20.96], [2.32, 2.18, 19.02], [4.2, 1.45, 29.19], [4.84, 3.37, 27.16], [4.21, 1.45, 25.08], [4.84, 3.37, 23.03], [4.24, 1.43, 20.92], [4.86, 3.31, 18.77], [5.48, 5.29, 29.19], [6.12, 0.81, 27.16], [5.48, 5.29, 25.08], [6.12, 0.79, 23.03], [5.43, 5.3, 20.94], [6.23, 0.76, 18.74], [2.92, 4.01, 29.19], [3.56, 5.92, 27.16], [2.93, 4.01, 25.08], [3.56, 5.94, 23.03], [2.97, 4.03, 20.98], [3.47, 5.96, 18.71]], "relaxed_positions_A": [[1.6, 1.6, 6.65], [6.4, 6.39, 7.89], [1.6, 1.6, 9.14], [3.2, 3.2, 10.45], [1.6, 1.6, 11.72], [6.39, 0.0, 13.02], [1.61, 1.62, 14.32], [6.4, 0.03, 15.6], [1.6, 1.53, 16.82], [1.6, 4.79, 6.65], [6.4, 3.2, 7.89], [1.6, 4.8, 9.14], [3.2, 0.0, 10.45], [1.6, 4.8, 11.72], [6.39, 3.2, 13.03], [1.58, 4.79, 14.33], [6.38, 3.21, 15.61], [1.63, 4.86, 16.82], [4.8, 1.6, 6.65], [3.2, 6.39, 7.89], [4.8, 1.6, 9.14], [6.4, 3.2, 10.45], [4.8, 1.6, 11.72], [3.2, -0.0, 13.02], [4.81, 1.61, 14.33], [3.21, 6.38, 15.59], [4.75, 1.54, 16.86], [4.8, 4.79, 6.65], [3.2, 3.2, 7.89], [4.8, 4.8, 9.14], [6.4, 0.0, 10.45], [4.8, 4.8, 11.72], [3.2, 3.2, 13.02], [4.8, 4.78, 14.32], [3.2, 3.18, 15.62], [4.82, 4.87, 16.84], [0.36, 2.71, 29.27], [1.0, 4.63, 27.24], [0.37, 2.71, 25.16], [1.0, 4.63, 23.08], [0.33, 2.68, 21.06], [0.95, 4.59, 19.14], [1.64, 0.15, 29.27], [2.28, 2.07, 27.24], [1.65, 0.15, 25.16], [2.3, 2.08, 23.09], [1.66, 0.16, 21.03], [2.33, 2.13, 19.09], [4.2, 1.43, 29.27], [4.84, 3.35, 27.24], [4.21, 1.43, 25.16], [4.85, 3.35, 23.1], [4.25, 1.41, 20.98], [4.86, 3.3, 18.82], [5.48, 5.27, 29.27], [6.12, 0.79, 27.24], [5.48, 5.27, 25.16], [6.13, 0.78, 23.1], [5.43, 5.28, 21.0], [6.22, 0.77, 18.81], [2.92, 3.99, 29.27], [3.56, 5.91, 27.24], [2.93, 3.99, 25.16], [3.56, 5.92, 23.1], [2.97, 4.01, 21.05], [3.5, 5.92, 18.8]], "largest_force_eV_per_A": 0.016}, "run_times": ["structure search with the learned potential PET-MAD and D3 (66 atoms): 101 s on 16 vCPUs (AMD EPYC).", "r²SCAN+rVV10 relaxation of a slab in our DFT code, 3 runs (30 to 66 atoms): 28 to 571 s each on 16 vCPUs (Intel Xeon).", "r²SCAN+rVV10 single point of a slab in our DFT code, 3 runs (30 to 66 atoms): 37 to 120 s each on 16 vCPUs (Intel Xeon)."]}